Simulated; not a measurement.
{"step": "Cu(hfac)(vtms)* → Cu(CF3C(O)CC(CF3)O)(vtms)* + H*", "covered_by": "hfac*, 3 in the cell, or 1.6 a nm²", "abbreviations": {"vtms": "vinyltrimethylsilane, SiC5H12", "hfac": "hexafluoroacetylacetonate, C5HO2F6"}, "face": "θ-CuAl₂(001)", "about": "Part of a network of reactions for the thermal atomic layer deposition of CuAl2 on itself. The slab was cut from the crystal at rev-vdW-DF2's lattice (a = 6.044, c = 4.870 Å), and is 7.1 Å thick, with its lowest 55% of atoms held and Al outermost. In rev-vdW-DF2 it had the lowest surface energy of 29 endings of 9 low-index faces that aren't polar, each in its smallest cell, at chemical potentials midway between those of the film's equilibria with its two neighbouring solids. In rev-vdW-DF2's tests of this slab with Cl, CO and an adatom, a finer k-mesh than the energies' moved an energy of adsorption by up to 0.07 eV (5.8%), a wider cell (where the site was the same) by 0.02 eV (1.8%), and more held layers by 0.10 eV (8.0%), where the percentages are of those energies' mean size. The film is taken to be this form of the crystal, though it may grow in another, or be amorphous.", "method": "Plane-wave PAW DFT in our DFT code. rev-vdW-DF2 made the structures and vibrations, from starts that learned potentials proposed, and r²SCAN+rVV10, optB88-vdW and RPBE are single points on those structures. optB88-vdW is close kin to rev-vdW-DF2, so their agreement shows little. RPBE has no dispersion, so it binds large fragments too weakly, to the slab and to each other. A star marks what is adsorbed. Energies are electronic, with no zero-point energy unless they say so. PET-MAD ran with D3 dispersion. The slab is Al80Cu30, with its lowest 60 atoms held, in a cell of 1.83 nm² by 27.5 Å, with a dipole correction. Its k-mesh is 2×2 shifted for structures and 3×3 for energies, which are extrapolated from a Gaussian smearing of 0.2 eV. Each energy had a search for lower electronic states. rev-vdW-DF2's also tested for a magnet, and the other methods have spin only where it found one. In a bond or a structure the slab's atoms are marked (s) and the layer's (l), and z is from the slab's highest atom under the layer alone. Atoms count as bonded within 1.22 times the sum of their covalent radii plus 0.1 Å, and hollows of different stacking aren't told apart. Wavenumbers are with the slab held still, so by the reduced mass the stretch of a bond to one of its atoms is too low, by up to about half where that atom is much the lighter. The layer is held still too, so the stretch of a heavy atom's bond to one of its light atoms can be several times too low. The layer's copies are spectators, and whatever the equation names is added to them. Every structure has that same count, which stay whole on the slab but are arranged anew, and its energy is taken against the layer alone, as its own search arranged it, which needn't be the lowest way. What is added can squeeze the spectators into the rest of a small cell, which can cost more than on a wide face at this coverage. Only a metal atom that is added, bare or in a complex, may bond to spectators, and not if one of its ligands is their like. Any other bond to one counts as another species, and so as another step. Whether such a layer would form, or last at a process's temperature, isn't tested here. Each reactant and product is at its lowest found, in a cell of its own with the whole layer. But Cu(hfac)(vtms)* was sought by landing the free molecule, so a lower form may lie behind a barrier. A path may pass through such a form, and the values still count from the given one.", "the_layer_alone_in_rev-vdW-DF2": {"copies_by_their_bonds": {"C to 1 Al; O to 1 Al; O to 2 Al": 1, "C to 1 Al; O to 2 Al (×2)": 1, "C to 1 Al (×2); C to 2 Al; O to 2 Al (×2)": 1}, "it_rebuilds_the_face": "It moves atoms of the slab by up to about 1.0 Å."}, "search": "The learned potential PET-MAD began 18 scans and 40 guesses with the bonds half made, tried tops in 112 further arrangements of the spectators, and refined the lowest. A further search put DFT's top on the clean face among the spectators. DFT tried only the lowest few paths, and a lower one may exist. Moves between sites, of the spectators too, are taken to be faster than the step.", "known_errors": ["Against 15 barriers of small molecules on Ru, Rh, Ir and NiAl, derived from measurements (three are those of functionals that match molecular beams, one of them RPBE), the mean absolute error was 0.41 eV (46% of the mean size) in rev-vdW-DF2, 0.50 (55%) in r²SCAN+rVV10, 0.35 (39%) in optB88-vdW and 0.16 (18%) in RPBE. On average rev-vdW-DF2 put the 7 from the gas 0.56 eV (77%) too low, the 5 splittings on the surface 0.29 eV (31%) too low and the 3 recombinations 0.28 eV (22%) too high. In rev-vdW-DF2, 29 differences between them of over 0.2 eV (0.87 on average) were 58% off, and 86% had the right sign. So rev-vdW-DF2 missed our pass mark (0.2 eV and 25%, with differences under 50% off and 85% right in sign). RPBE met it. Trends between faces are barely tested. No measured case had a halogen, a precursor or a large ligand, or was on Mo or a silicide.", "In all 26 whole reactions that were checked against tabulated enthalpies (of metal halides, carbonyls and RuO₄), all four methods put the way from the gaseous precursor to the film too far uphill, by a mean 1.6 to 1.9 eV a molecule (47% to 57% of the mean size). Their spread doesn't show this error, and how it's shared among the steps is unknown.", "That check is of clean faces. Among spectators only two values were checked, water's binding among O on Ru and CO's barrier to burning among O on Rh (with 0.44 of a layer, against the measured 0.5), and the mean absolute error was 0.18 eV (20% of the mean size) in rev-vdW-DF2, 0.33 (37%) in r²SCAN+rVV10, 0.18 (21%) in optB88-vdW and 0.27 (30%) in RPBE. These are too few for a pass.", "A lower arrangement may exist. A fragment that is no step's reactant has seldom had such a start.", "Of 161 random states and tops on covered faces, a search twice as long from another seed found one lower by over 0.1 eV for 29 (18%), by 1.12 eV at most, and only a higher one for 25. It found one for 1 of the 2 that had none.", "In 14 random cases with no spin in the narrower cells, VASP's r²SCAN+rVV10 gave the saddles' heights over their two ends within 0.008 eV of this program's on average (1.0% of their mean size), and 0.04 eV at worst."], "outcome": "The top is a saddle that was converged on DFT's forces, with a negative curvature along its mode. DFT relaxations from its two sides gave the structures before and after it. Those could stop at 0.05 eV/Å, so either may be a shelf and no true minimum.", "top_above_the_reactants_eV": {"covered": {"rev-vdW-DF2": 2.37, "r²SCAN+rVV10": 2.38, "optB88-vdW": 2.36, "RPBE": 2.8, "range": "0.44 eV, 18% of their mean size (0.02 eV without RPBE)"}, "clean": {"rev-vdW-DF2": 1.68, "r²SCAN+rVV10": 1.69, "optB88-vdW": 1.69, "RPBE": 2.16}}, "top_above_the_free_molecule_eV": {"covered": {"rev-vdW-DF2": -0.14, "r²SCAN+rVV10": -0.52, "optB88-vdW": -0.63, "RPBE": 3.18, "range": "3.81 eV, 341% of their mean size (0.49 eV without RPBE)", "signs": "differ, but only by RPBE's"}, "clean": {"rev-vdW-DF2": -1.67, "r²SCAN+rVV10": -1.86, "optB88-vdW": -2.0, "RPBE": 0.92}}, "rise_of_the_top_from_the_clean_face_eV": {"rev-vdW-DF2": 1.53, "r²SCAN+rVV10": 1.33, "optB88-vdW": 1.37, "RPBE": 2.26, "range": "0.93 eV, 57% of their mean size (0.20 eV without RPBE)", "signs": "agree"}, "entrance": "PET-MAD pressed the molecule through the layer onto the slab and lifted it off in several ways, and DFT relaxed only the highest point of the lowest one or two, with the height of its centre held and springs that keep its bonds from stretching far, which can raise it. A point whose layer then moved by over 0.8 Å is passed over, so the easiest way in may be lower. It lay 5.6 Å from the slab, and at -0.18 eV against the free molecule in rev-vdW-DF2. So no clear barrier over the gas was seen, but the potential may hide one further in. The layer moved by up to 0.3 Å in that relaxation, so a point further in may lie higher.", "rates": {"about": "By transition-state theory, at kT/h over the highest in free energy of the top and the two sides, with no tunnelling, diffusion or count of equivalent paths. Where two fragments meet, a constant is per site, and is to be multiplied by both coverages. The adsorbate's atoms vibrate harmonically on a rigid slab, with imaginary modes and those under 50 cm⁻¹ raised to that, which understates the entropy of what is loosely bound. They leave out the layer's own vibrations and the entropy of its arrangements. The products apart have no energy here, so no rise to them is counted.", "°C": [200, 300, 400], "forward": {"rev-vdW-DF2_zero_point_change_to_the_top_eV": -0.21, "rev-vdW-DF2_prefactor_over_the_top_at_300_°C_per_s": "3.5e+12", "log10_rate_constant_per_s": {"rev-vdW-DF2": [-10.5, -6.4, -3.5], "r²SCAN+rVV10": [-10.6, -6.5, -3.6], "optB88-vdW": [-10.4, -6.4, -3.5], "RPBE": [-15.1, -10.2, -6.8], "range": [4.7, 3.8, 3.3], "range_without_RPBE": [0.2, 0.1, 0.1]}}, "from_the_gas": {"about": "Of an ideal gas that is trapped at every collision, and then either leaves or takes this step, on 15 sites a nm². It assumes a free way to where the path begins, which may be a ready hole in the layer, so the real chance may be orders of magnitude lower.", "collisions_per_site_and_s_at_10_Pa": [4200.0, 3800.0, 3500.0], "log10_chance_per_collision_if_the_way_in_is_free": {"rev-vdW-DF2": [-4.6, -5.1, -5.3], "r²SCAN+rVV10": [-0.6, -1.7, -2.4], "optB88-vdW": [-0.1, -0.8, -1.7], "RPBE": [-39.9, -34.2, -30.2], "range": [39.8, 33.4, 28.5], "range_without_RPBE": [4.5, 4.3, 3.6]}}}, "in_rev-vdW-DF2": {"apart": {"Cu(hfac)(vtms)*": "Cu to 2 Al; O to 1 Al (×2); C to 1 Al"}, "along_the_path": {"before": {"eV_against_the_top_on_the_structures_mesh": -2.23, "parting_C22–H23_Å": 1.09, "bonded": "Cu to 2 Al; O to 1 Al (×2); C to 1 Al"}, "top": {"eV_against_the_top_on_the_structures_mesh": 0.0, "parting_C22–H23_Å": 1.72, "bonded": "Cu to 3 Al; O to 1 Al (×2); C to 1 Al (×3); H to 2 Al"}, "after": {"eV_against_the_top_on_the_structures_mesh": -0.28, "parting_C22–H23_Å": 2.53, "bonded": "Cu to 3 Al; O to 1 Al (×2); C to 1 Al (×2); H to 2 Al"}}, "at_the_top": {"bonds_to_the_slab_Å": {"Cu1–Al(s)": [2.58, 2.72, 2.93], "O20–Al(s)": [1.82], "C21–Al(s)": [2.31], "C22–Al(s)": [2.51], "H23–Al(s)": [1.84, 1.97], "C24–Al(s)": [2.15], "O25–Al(s)": [1.8]}, "own_bonds_Å": {"Cu1–C2": 2.11, "Cu1–C5": 2.2, "C2–C5": 1.37, "C5–Si7": 1.89, "Si7–C8": 1.88, "Si7–C12": 1.88, "Si7–C16": 1.87, "Cu1–O20": 2.1, "O20–C21": 1.43, "C21–C22": 1.38, "C22–C24": 1.43, "C24–O25": 1.43, "C24–C26": 1.52, "C26–F27": 1.36, "C26–F28": 1.36, "C26–F29": 1.36, "C21–C30": 1.52, "C30–F31": 1.36, "C30–F32": 1.35, "C30–F33": 1.37}, "bader_charge_e": -3.27, "bader_charges_e": {"Cu1": 0.23, "C2": -0.11, "C5": -0.71, "Si7": 2.79, "C8": -0.7, "C12": -0.69, "C16": -0.72, "O20": -1.27, "C21": 0.13, "C22": -0.16, "C24": 0.06, "O25": -1.29, "C26": 1.7, "F27": -0.62, "F28": -0.65, "F29": -0.64, "C30": 1.71, "F31": -0.62, "F32": -0.64, "F33": -0.65}, "work_function_eV": {"the_layer_alone": 5.11, "with_it": 4.72}, "wavenumbers_cm-1": "970i 40 48 57 61 69 70 77 82 85 104 105 110 118 124 130 139 161 166 178 180 193 212 217 236 241 245 252 267 310 319 332 340 364 374 399 438 450 489 505 520 549 569 576 594 611 616 659 675 679 679 700 729 744 747 759 762 838 841 851 876 931 933 946 971 1026 1031 1047 1064 1072 1096 1159 1186 1210 1235 1242 1244 1253 1373 1402 1405 1409 1412 1414 1417 1425 1510 2942 2945 2954 3001 3010 3015 3020 3022 3026 3045 3045 3140", "to_the_nearest_spectators_Å": ["H4–F(l) 2.40", "F29–F(l) 2.61", "Cu1–F(l) 3.14"], "structure_Å": "Cu1 0.00 0.00 1.52; C2 0.96 -0.56 3.32; H3 1.07 -1.63 3.09; H4 1.89 0.01 3.44; C5 -0.25 -0.06 3.70; H6 -1.09 -0.77 3.72; Si7 -0.43 1.50 4.76; C8 1.01 2.65 4.39; H9 1.96 2.21 4.73; H10 0.88 3.61 4.92; H11 1.11 2.88 3.32; C12 -0.28 0.88 6.53; H13 -1.05 0.13 6.76; H14 -0.40 1.71 7.24; H15 0.71 0.42 6.71; C16 -2.12 2.26 4.53; H17 -2.88 1.63 5.01; H18 -2.39 2.35 3.47; H19 -2.17 3.26 4.99; O20 -2.06 0.16 1.12; C21 -3.01 -0.87 1.33; C22 -2.72 -2.22 1.44; H23 -3.82 -3.07 0.43; C24 -1.49 -2.91 1.23; O25 -0.25 -2.23 1.01; C26 -1.28 -3.92 2.33; F27 -1.13 -3.34 3.56; F28 -0.15 -4.67 2.16; F29 -2.32 -4.78 2.43; C30 -4.17 -0.37 2.18; F31 -3.80 -0.21 3.48; F32 -5.24 -1.21 2.17; F33 -4.65 0.85 1.77; Al(s) 0.32 -1.67 -0.60; Al(s) -1.89 0.47 -0.67; Al(s) 1.23 1.17 -0.43; Al(s) -3.96 -1.59 -0.65; Al(s) -4.95 -4.24 -0.68; Al(s) -1.82 -3.90 -0.65; F(l) 3.41 1.62 2.52; F(l) -1.14 -7.00 3.14; F(l) 2.65 -1.67 1.28"}}, "notes": ["Cu(hfac)(vtms)* is bound differently on the clean face (Cu to 3 Al; O to 1 Al (×2); C to 1 Al), so the two faces' values are of unlike states.", "The two faces' tops are bound in unlike ways, so their difference includes a change of path.", "In RPBE the reactant lies above the free molecule at this structure, so barriers and rates from that state mean little there."], "doubts": ["Some of these results are doubtful; see the notes after them."], "notes_on_the_results": {"doubts": ["Cu(hfac)(vtms)*, with the layer, moves an atom of the slab by about 0.99 Å, so it doesn't simply lie on the face as that was cut.", "On PET-MAD 40 of 112 starts of Cu(hfac)(vtms)* on the clean face broke up, so it may split as it lands. Its state is only the lowest that stayed whole.", "The top, with the layer, moves an atom of the slab by about 1.01 Å, so it doesn't simply lie on the face as that was cut."]}, "run_times": ["a search for a fragment's layers with the learned potential PET-MAD (208 atoms): 3,384 s on 16 vCPUs (AMD EPYC).", "anneals by molecular dynamics, and relaxations with a learned potential, and not DFT (152 atoms): 115 s on one shared H100.", "relaxations with a learned potential, and not DFT (152 atoms): 2 s on one shared H100.", "rev-vdW-DF2 relaxation of a slab in our DFT code, 5 runs (152 atoms): 135 to 313 s each on 16 vCPUs (AMD EPYC, Intel Xeon).", "rev-vdW-DF2 single point on a slab in our DFT code, with a search for lower electronic states, 2 runs (152 atoms): 69 to 231 s each on 16 vCPUs (AMD EPYC).", "a search for a fragment's poses with the learned potential PET-MAD (143 atoms): 3,573 s on 16 vCPUs (AMD EPYC).", "a search for a step's saddles with the learned potential PET-MAD, 3 runs (143 to 185 atoms): 1,756 to 4,400 s each on 16 vCPUs (AMD EPYC, Intel Xeon).", "a search for a fragment's poses among spectators with the learned potential PET-MAD (185 atoms): 7,971 s on 16 vCPUs (Intel Xeon).", "rev-vdW-DF2 search for a saddle and its ends in our DFT code, with the learned potential PET-MAD choosing the steps, 2 runs (185 atoms): 3,773 to 4,678 s each on 16 vCPUs (Intel Xeon).", "a run of our DFT code that needed more memory, 2 runs (152 to 185 atoms): 260 s each on 16 vCPUs (AMD EPYC).", "rev-vdW-DF2 single point on a slab in our DFT code, with a search for lower electronic states, 2 runs (152 to 185 atoms): 189 to 236 s each on 32 vCPUs (AMD EPYC).", "r²SCAN+rVV10 single point on a slab in our DFT code, with a search for lower electronic states, 2 runs (152 to 185 atoms): 349 to 475 s each on 16 vCPUs (AMD EPYC, Intel Xeon).", "optB88-vdW single point on a slab in our DFT code, with a search for lower electronic states, 2 runs (152 to 185 atoms): 121 to 170 s each on 16 vCPUs (AMD EPYC, Intel Xeon).", "RPBE single point on a slab in our DFT code, with a search for lower electronic states, 2 runs (152 to 185 atoms): 83 to 162 s each on 16 vCPUs (AMD EPYC, Intel Xeon).", "rev-vdW-DF2 force constants of an adsorbate by finite differences in our DFT code, 6 runs (185 atoms): 836 to 2,262 s each on 16 vCPUs (AMD EPYC, Intel Xeon)."]}